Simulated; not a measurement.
{"formula": "Sr2MnSbSe5", "space_group": "Cmc2_1", "property": "magnetic ground state among collinear orders", "method": {"name": "r²SCAN+rVV10", "program": "dft", "known_error": "On metals of V to Ni other than oxides and halides in our tests, it told rightly whether a magnet has a net moment or is an antiferromagnet in 82 of 96, made strong magnets' net moments 14% too large on average, and gave moments to 13 of 22 that have no magnetic order. Its competing phases and elements may have used any of our builds. Put on one zero, their energies agreed within 0.13 meV per atom in nine of ten, but about one magnetic run in fifty ended in another state."}, "notes": ["The moments are spins alone, and a site's is that within a sphere whose radius is about 0.4 of its atom's shortest bond.", "A label such as Se1 counts that element's sites, in the structure's order.", "The values with spin–orbit coupling rest on a further run, with no atom moved and the spins started along c. All the others leave it out.", "The polarisation is averaged over about 0.1 eV.", "Moments that are too large can reverse the polarisation's sign, as they do in iron.", "In our tests, without rVV10, r²SCAN made most magnetic metals' net moments too large, a few by over half. A weak moment can be several times too large, and even a large one may not be real.", "Without a U, r²SCAN+rVV10 can turn an insulating sulfide or selenide with moments into a metal, as r²SCAN did GaV₄S₈ in our tests, though most such metals had no gap in HSE06 either."], "caution": "Some of these results are doubtful; see the notes after them.", "values": {"magnetic_order": "ferromagnetic", "kind_of_order_is_decided_in_this_method": false, "net_moment_μB_per_formula_unit": 4.04, "magnetisation_T": 0.2, "site_moments_μB": {"Mn": 3.88, "Se1": -0.1, "Se2": -0.05, "Se5": -0.04}, "spin_polarisation_at_fermi_level_percent": 71, "with_spin_orbit": {"sizes_of_spin_moments_μB": {"Mn": 3.89}, "net_spin_moment_μB_per_formula_unit": 4.07}, "without_it_on_the_same_k_points": {"sizes_of_spin_moments_μB": {"Mn": 3.88}, "net_spin_moment_μB_per_formula_unit": 4.05}, "list_of_orders": [{"order": "parallel spins", "energy_meV_per_magnetic_atom": 0}, {"order": "spins opposed in none of the Mn–Mn pairs at 4.15 Å, none at 6.65 Å and all at 9.27 Å", "energy_meV_per_magnetic_atom": 0.7}, {"order": "spins opposed in none of the Mn–Mn pairs at 4.15 Å, 1/4 at 6.65 Å and all at 9.27 Å", "energy_meV_per_magnetic_atom": 12.6}, {"order": "spins opposed in none of the Mn–Mn pairs at 4.15 Å, half at 6.65 Å and none at 9.27 Å", "energy_meV_per_magnetic_atom": 26}, {"order": "spins opposed in all of the Mn–Mn pairs at 4.15 Å, all at 6.65 Å and half at 9.27 Å", "energy_meV_per_magnetic_atom": 50}]}, "structure": {"cell": {"a": 4.148, "b": 18.08, "c": 12.759}, "sites": [["Sr", "4a", 0, 0.1112, 0], ["Sr", "4a", 0, 0.1264, 0.3562], ["Mn", "4a", 0, 0.4479, 0.2638], ["Sb", "4a", 0, 0.2048, 0.6544], ["Se", "4a", 0, 0.026, 0.6688], ["Se", "4a", 0, 0.2853, 0.0049], ["Se", "4a", 0, 0.3138, 0.3166], ["Se", "4a", 0, 0.3493, 0.676], ["Se", "4a", 0, 0.4912, 0.9311]], "relaxed_in": "r²SCAN+rVV10", "starting_structure": "a calculated one from the Alexandria database"}, "ground_state": {"method": "r²SCAN+rVV10", "program": "dft", "energy_above_hull_meV_per_atom": 59}, "notes_on_the_results": {"notes": ["By their coarse meshes of k-points, the list's energies can be several meV off.", "The magnetic order is undecided, since the lowest states are too close to rank with confidence. One of them has opposed spins and no net moment, and the values are for another.", "This is the lowest state found from ten collinear starts. The list's distances and energies, per Mn, are from rougher runs with fewer k-points, on the structure relaxed from parallel spins. With the full k-points, and relaxed only where that promised a gain, the best other state lies 1.8 meV per Mn higher. The list leaves out further states, from +27 up.", "It isn't a half-metal: the minority spin has a gap of 1.46 eV, but the Fermi level lies 0.10 eV below it."]}}